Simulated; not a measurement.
{"formula": "C9H4Cl3IO", "space_group": "P-1", "property": "band gap", "method": {"name": "HSE06, without phonons or spin–orbit coupling, but for the values that name the coupling", "program": "dft", "known_error": "In our tests on crystals of molecules or rare-gas atoms, HSE06's gap was 2 to 4.6 eV narrower than our G₀W₀'s and 3.8 narrower than one measured band gap, though 0.3 above one edge of absorption."}, "notes": ["HSE06's band edges were sought on its k-mesh, at points where the ground state's bands lie at or near their edges, and where its own levels pointed to a narrower gap. So a place that symmetry doesn't fix is usually taken from those bands, and is only rough.", "The change that spin–orbit coupling makes to the gap is from HSE06 made self-consistent with it.", "Coordinates of k are in the reciprocal axes of the conventional cell."], "values": {"band_gap_eV": 4.36, "gap_type": "indirect", "valence_top_at": "zone-boundary point k = (0.5, 0, −0.5)", "conduction_bottom_at": "zone-boundary point k = (0.5, 0, 0)", "least_direct_gap_eV": 4.41, "least_direct_gap_at": "near k = (0.5, 0.03, −0.15)", "band_gap_with_spin_orbit_eV": 4.36, "least_direct_gap_with_spin_orbit_eV": 4.41}, "structure": {"cell": {"a": 4.153, "b": 10.293, "c": 13.052, "alpha": 107.63, "beta": 94.73, "gamma": 88.5}, "sites": [["C", "2i", 0.0041, 0.4173, 0.2301], ["C", "2i", 0.0432, 0.8131, 0.7627], ["C", "2i", 0.1005, 0.674, 0.72], ["C", "2i", 0.1099, 0.1392, 0.1422], ["C", "2i", 0.163, 0.3707, 0.136], ["C", "2i", 0.1999, 0.5952, 0.1198], ["C", "2i", 0.2082, 0.2299, 0.0917], ["C", "2i", 0.3787, 0.6674, 0.2203], ["C", "2i", 0.4742, 0.2739, 0.695], ["H", "2i", 0.0606, 0.3919, 0.8731], ["H", "2i", 0.0373, 0.4752, 0.7331], ["H", "2i", 0.1486, 0.031, 0.1071], ["H", "2i", 0.2633, 0.6331, 0.0546], ["O", "2i", 0.2774, 0.4519, 0.0829], ["I", "2i", 0.2424, 0.1877, 0.5526], ["Cl", "2i", 0.1603, 0.929, 0.7009], ["Cl", "2i", 0.2954, 0.6107, 0.6037], ["Cl", "2i", 0.3752, 0.1683, 0.969]], "relaxed_in": "r²SCAN+rVV10", "starting_structure": "a measured one from the Crystallography Open Database"}, "ground_state": {"method": "r²SCAN+rVV10", "program": "dft", "energy_above_hull_meV_per_atom": 406, "band_gap_eV": 3.55, "band_gap_with_spin_orbit_eV": 3.55, "magnetic_order": "none"}, "notes_on_the_results": {"notes": ["At their nearest, the two edges' k-points lie 0.25 Å⁻¹ apart.", "The remaining notes are on the crystal's structure and ground state.", "Its volume ends 7% smaller than in the measured structure from which it began. The calculation leaves out thermal and zero-point expansion."]}, "run_times": {"this_property": ["HSE06 single point with band energies, 2 runs (36 atoms, 12 k-points): 54 s (bands at 6 k-points) and 55 s (bands at 2 k-points) on 16 vCPUs (Intel Xeon).", "HSE06+SOC single point with band energies (36 atoms, 12 k-points, bands at 2 k-points): 3.7 min on 32 vCPUs (Intel Xeon).", "Together these used 2.5 vCPU-hours."]}}